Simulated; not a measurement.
{"step": "CH3N(CH)CH2CN(CH)CH3* → CH3N(C)CH2CN(CH)CH3* + H*", "face": "Co(0001)", "about": "Part of a network of reactions for the thermal atomic layer deposition of Co on itself. The slab was cut from the crystal at rev-vdW-DF2's lattice (a = 2.478, c = 4.003 Å), and is 6.0 Å thick, with its lowest 50% of atoms held. It's a magnet in rev-vdW-DF2, with up to 1.7 μB on an atom, and the learned potentials that proposed its structures take no spin. In rev-vdW-DF2's tests of this slab with Cl, CO and an adatom, a finer k-mesh than the energies' moved an energy of adsorption by up to 0.02 eV (1.2%), a wider cell (where the site was the same) by 0.01 eV (0.7%), and more held layers by 0.02 eV (0.9%), where the percentages are of those energies' mean size. r²SCAN+rVV10 makes the clean slab a stronger magnet than rev-vdW-DF2 does (1.80 μB an atom against 1.67), and can stand apart on it: counted from CH₄ and H₂, it puts a C atom 0.67 eV higher, against at most 0.13 on the pure metals without spin.", "method": "Plane-wave PAW DFT in our DFT code. rev-vdW-DF2 made the structures and vibrations, from starts that learned potentials proposed, and r²SCAN+rVV10, optB88-vdW and RPBE are single points on those structures. optB88-vdW is close kin to rev-vdW-DF2, so their agreement shows little, and RPBE has no dispersion, so it binds large fragments too weakly. A star marks what is adsorbed. Each fragment is alone in its cell on a clean face, where a film that grows is crowded and rough. Energies are electronic, with no zero-point energy unless they say so. The slab is Co64, with its lowest 32 atoms held, in a cell of 0.85 nm² by 22.5 Å, with a dipole correction. Its k-mesh is 2×2 shifted for structures and 3×3 shifted for energies, which are extrapolated from a Gaussian smearing of 0.2 eV. Each energy had a search for lower electronic states. rev-vdW-DF2's also tested for a magnet, and the other methods have spin only where it found one. Wavenumbers are with the slab held still, so by the reduced mass the stretch of a bond to one of its atoms is too low, by up to about half where that atom is much the lighter. Reactants and products are each at their lowest found, and apart, from runs that aren't among those timed here. Atoms count as bonded within 1.22 times the sum of their covalent radii plus 0.1 Å, and hollows of different stacking aren't told apart.", "search": "The learned potential PET-MAD began 18 scans and 40 guesses with the bonds half made, and refined the lowest, which it also tried at 24 other places. Another learned potential climbed from 32 copies of the lowest tops. DFT tried 2 of the lowest paths, and a lower one may exist. Moves between sites and conformers are taken to be faster than the step. One calculator jumped between all these structures, which is the likely cause of any warning on its trajectory's energy.", "known_errors": ["Against 15 barriers of small molecules on Ru, Rh, Ir and NiAl, derived from measurements (three are those of functionals that match molecular beams, one of them RPBE), the mean absolute error was 0.41 eV (46% of the mean size) in rev-vdW-DF2, 0.50 (55%) in r²SCAN+rVV10, 0.35 (39%) in optB88-vdW and 0.16 (18%) in RPBE. On average rev-vdW-DF2 put the 7 from the gas 0.56 eV (77%) too low, the 5 splittings on the surface 0.29 eV (31%) too low and the 3 recombinations 0.28 eV (22%) too high. In rev-vdW-DF2, 29 differences between them of over 0.2 eV (0.87 on average) were 58% off, and 86% had the right sign. So rev-vdW-DF2 missed our pass mark (0.2 eV and 25%, with differences under 50% off and 85% right in sign). RPBE met it. Trends between faces are barely tested. No measured case had a halogen, a precursor or a large ligand, or was on Mo or a silicide.", "A random 162 steps were searched again on PET-MAD alone, about three times as hard and from another seed. In rev-vdW-DF2 its top was over 0.1 eV lower (about 14% of a typical barrier) in 24, and that much higher in 11. Only 10 of the lower ones were converged saddles that lead to the products, and those were at most 0.5 eV lower.", "As a test of the program alone, VASP made r²SCAN+rVV10 single points on the same structures for 1099 steps of smaller fragments without spin. Its barriers differed from our DFT code's by a mean 0.004 eV (0.6% of their mean size), and by at most 0.03."], "outcome": "The top is a saddle that was converged on DFT's forces, with a negative curvature along its mode. DFT relaxations from its two sides gave the structures before and after it. Those could stop at 0.05 eV/Å, so either may be a shelf and no true minimum.", "top_above_the_reactants_eV": {"rev-vdW-DF2": 0.09, "r²SCAN+rVV10": 0.16, "optB88-vdW": 0.18, "RPBE": 0.15, "range": "0.09 eV, 62% of their mean size (0.09 eV without RPBE)"}, "reaction_energy_eV": {"rev-vdW-DF2": -0.55, "r²SCAN+rVV10": -0.49, "optB88-vdW": -0.48, "RPBE": -0.54, "range": "0.07 eV, 14% of their mean size (0.07 eV without RPBE)", "signs": "agree"}, "rates": {"about": "By transition-state theory, at kT/h over the highest in free energy of the top and the two sides, with no tunnelling, diffusion or count of equivalent paths. Where two fragments meet, a constant is per site, and is to be multiplied by both coverages. The adsorbate's atoms vibrate harmonically on a rigid slab, with imaginary modes and those under 50 cm⁻¹ raised to that, which understates the entropy of what is loosely bound.", "°C": [200, 300, 400], "forward": {"rev-vdW-DF2_zero_point_change_to_the_top_eV": -0.12, "rev-vdW-DF2_prefactor_over_the_top_at_300_°C_per_s": "2.0e+13", "log10_rate_constant_per_s": {"rev-vdW-DF2": [13.0, 13.1, 13.1], "r²SCAN+rVV10": [12.8, 13.0, 13.1], "optB88-vdW": [12.6, 12.8, 13.0], "RPBE": [12.9, 13.1, 13.1], "range": [0.4, 0.3, 0.1], "range_without_RPBE": [0.4, 0.3, 0.1]}}, "backward": {"rev-vdW-DF2_zero_point_change_to_the_top_eV": -0.02, "rev-vdW-DF2_prefactor_over_the_top_at_300_°C_per_s": "8.7e+12", "log10_rate_constant_per_s": {"rev-vdW-DF2": [5.8, 7.1, 7.9], "r²SCAN+rVV10": [6.2, 7.4, 8.3], "optB88-vdW": [6.1, 7.4, 8.3], "RPBE": [5.8, 7.1, 8.0], "range": [0.4, 0.3, 0.4], "range_without_RPBE": [0.4, 0.3, 0.4]}}}, "in_rev-vdW-DF2": {"apart": {"CH3N(CH)CH2CN(CH)CH3*": "C to 3 Co; N to 1 Co (×2); C to 2 Co (×2)", "CH3N(C)CH2CN(CH)CH3*": "C to 3 Co (×2); C to 2 Co; N to 1 Co", "H*": "H to 3 Co"}, "along_the_path": {"before": {"eV_against_the_top_on_the_structures_mesh": -0.11, "parting_C13–H14_Å": 1.17, "bonded": "C to 3 Co (×3); N to 1 Co (×2); H to 1 Co"}, "top": {"eV_against_the_top_on_the_structures_mesh": 0.0, "parting_C13–H14_Å": 1.5, "bonded": "C to 3 Co (×2); N to 1 Co; C to 2 Co; H to 1 Co"}, "after": {"eV_against_the_top_on_the_structures_mesh": -0.61, "parting_C13–H14_Å": 2.74, "bonded": "C to 3 Co (×2); N to 1 Co; C to 2 Co; H to 3 Co"}}, "at_the_top": {"bonds_to_the_slab_Å": {"C1–Co(s)": [1.89, 2.06, 2.17], "N3–Co(s)": [2.09], "C8–Co(s)": [1.92, 2.02], "C13–Co(s)": [1.8, 1.86, 1.98], "H14–Co(s)": [1.53]}, "own_bonds_Å": {"C1–N3": 1.41, "N3–C4": 1.47, "N3–C8": 1.45, "C8–C9": 1.53, "C9–N12": 1.46, "N12–C13": 1.38, "N12–C15": 1.46}, "bader_charge_e": -1.04, "bader_charges_e": {"C1": -0.03, "N3": -1.05, "C4": 0.3, "C8": 0.01, "C9": 0.34, "N12": -1.06, "C13": -0.02, "C15": 0.33}, "work_function_eV": {"clean": 5.21, "with_it": 3.36}, "d_band_centre_of_the_bonded_atoms_when_clean_eV": -1.39, "moment_of_the_cell_μB": {"clean": 106.89, "with_it": 102.3}, "largest_move_of_a_slab_atom_Å": 0.2, "wavenumbers_cm-1": "646i 86 114 133 159 191 211 223 252 264 281 307 316 369 418 430 452 541 585 616 648 684 813 913 932 963 1021 1060 1076 1081 1091 1168 1198 1204 1242 1262 1341 1386 1394 1419 1420 1429 1435 1451 1843 2791 2859 2898 2922 2925 2986 3001 3022 3024", "structure_Å": "C1 0.00 0.00 1.43; H2 0.75 -0.55 2.05; N3 -0.24 1.26 2.01; C4 0.63 1.74 3.10; H5 1.64 1.31 2.95; H6 0.71 2.83 3.05; H7 0.24 1.43 4.08; C8 -1.36 2.06 1.57; C9 -2.19 2.60 2.74; H10 -2.91 1.84 3.10; H11 -1.55 2.90 3.59; N12 -2.90 3.78 2.26; C13 -2.25 4.42 1.24; H14 -2.22 5.87 1.58; C15 -3.79 4.45 3.20; H16 -4.53 3.74 3.59; H17 -3.21 4.88 4.05; H18 -4.32 5.26 2.68; Co(s) 0.30 1.44 0.00; Co(s) 1.46 -0.72 0.01; Co(s) -1.06 -0.75 0.07; Co(s) -1.01 3.50 0.19; Co(s) -2.28 1.37 0.03; Co(s) -2.27 5.78 0.05; Co(s) -3.55 3.55 0.04"}}, "doubts": ["Some of these results are doubtful; see the notes after them."], "notes_on_the_results": {"doubts": ["CH3N(CH)CH2CN(CH)CH3* changes the cell's moment by -4.0 μB in rev-vdW-DF2, but by -1.8 in r²SCAN+rVV10, so their magnetic states may differ.", "CH3N(C)CH2CN(CH)CH3* changes the cell's moment by -4.4 μB in rev-vdW-DF2, but by -2.2 in r²SCAN+rVV10, so their magnetic states may differ.", "The top changes the cell's moment by -4.6 μB in rev-vdW-DF2, but by -2.2 in r²SCAN+rVV10, so their magnetic states may differ.", "The top had the program's warning on its electronic state: unconfirmed state."]}, "run_times": ["a search for a fragment's poses with the learned potential PET-MAD (82 atoms): 525 s on 16 vCPUs (Intel Xeon).", "a search for a step's saddles with the learned potential PET-MAD (82 atoms): 563 s on 16 vCPUs (AMD EPYC).", "rev-vdW-DF2 search for a saddle and its ends in our DFT code, with the learned potential PET-MAD choosing the steps (82 atoms): 2,955 s on 16 vCPUs (Intel Xeon).", "rev-vdW-DF2 relaxation of a slab in our DFT code (64 atoms): 82 s on 16 vCPUs (Intel Xeon).", "rev-vdW-DF2 single point on a slab in our DFT code, with a search for lower electronic states, 3 runs (64 to 82 atoms): 138 to 294 s each on 16 vCPUs (Intel Xeon).", "r²SCAN+rVV10 single point on a slab in our DFT code, with a search for lower electronic states, 2 runs (64 to 82 atoms): 241 to 718 s each on 16 vCPUs (AMD EPYC, Intel Xeon).", "optB88-vdW single point on a slab in our DFT code, with a search for lower electronic states, 2 runs (64 to 82 atoms): 176 to 277 s each on 16 vCPUs (AMD EPYC, Intel Xeon).", "RPBE single point on a slab in our DFT code, with a search for lower electronic states, 2 runs (64 to 82 atoms): 124 to 175 s each on 16 vCPUs (AMD EPYC).", "searches for saddles and their ends with a learned potential, and not DFT (82 atoms): 21 s on one shared H100.", "rev-vdW-DF2 force constants of an adsorbate by finite differences in our DFT code, 3 runs (82 atoms): 648 to 3,736 s each on 16 vCPUs (AMD EPYC, Intel Xeon)."]}